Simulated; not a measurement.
{"material": "amorphous SiO₂/largely crystalline HfO₂ with an oxide layer of 75% Mg and 25% Ge", "family": "dipole layers between amorphous silica and largely crystalline hafnia", "design": {"dopant": "Ge", "codopant": "Mg", "share": 75}, "added_cations_1e14_per_cm2": {"Ge": 1.81, "Mg": 5.44}, "method": "Learned potentials made this structure. NEP89 quenched the two films, and PET-MAD relaxed them, and then, with every mass set to 25 u, melted the middle of the stack at 5000 K, held it at 3200 K for 4.5 ps, cooled it to 1400 K in 9 ps and then to 100 K, and relaxed it. r²SCAN at 500 eV (PAW, Γ point, dipole correction) then relaxed it for up to 12 steps, towards 0.12 eV/Å. Atoms tagged 0 stayed where the potentials put them, and those tagged 2 moved as one body. The undoped stacks' and crystalline oxides' values were calculated beforehand in the DFT code, with the same PAW files. A threshold shift is the vacuum step of a blank, which is the same stack with a layer of HfO₂, less this stack's.", "check_against_measurements": "This method missed its check: for six elements, differences between mean shifts were 0.32 V off, where 0.25 was allowed and predicting no change gives 0.44. That supports a large change's direction, and not its size. The other quantities are unchecked. No measured shift was compared for Ge.", "limits": "There is no silicon channel, gate metal or fixed charge, and the layer was put at the interface by hand. The potentials have no explicit long-range electrostatics. PET-MAD's energies favour large dipoles more than r²SCAN's do, so it probably exaggerates differences between layers. The slab's free faces can set its gap. The melt's height is fixed by an assumed volume for each oxide, which the added thickness mostly repeats.", "note": "This is one small glass. Its step scatters from glass to glass by 0.6 to 1.2 V, depending on the layer, so only the mean of many is a prediction. A state's shares are as the DFT code divides it among the atoms, and another division would give other shares.", "zero_of_the_shifts": "The blank only adds HfO₂ to HfO₂, which should shift nothing, yet its vacuum step lies 0.26 ± 0.05 V from that of the stack with no layer, for an unknown cause. So the zero of these shifts is unsure by about that much, and those from the blank were mostly more negative than the measured ones.", "threshold_shift_of_all_cells_V": {"mean": -0.305, "standard_error": 0.086, "cells": 127, "mean_from_the_stack_with_no_layer": -0.042}, "r2SCAN": {"vacuum_step_hafnia_less_silica_eV": -0.989, "slab_gap_eV": 3.891, "highest_filled_state_shares": {"O": 0.94, "Si": 0.0, "Hf": 0.03, "Ge": 0.0, "Mg": 0.03}, "lowest_empty_state_shares": {"O": 0.47, "Si": 0.01, "Hf": 0.47, "Ge": 0.04, "Mg": 0.01}, "threshold_shift_V": -0.604, "largest_force_left_eV_per_angstrom": 0.105, "dopants": {"Ge": {"effective_coordination_number": 3.99, "oxygen_bond_angstrom": 1.772, "share_of_its_oxygens_on_Si": 0.12, "share_of_its_oxygens_on_Hf": 0.88}, "Mg": {"effective_coordination_number": 4.19, "oxygen_bond_angstrom": 2.005, "share_of_its_oxygens_on_Si": 0.38, "share_of_its_oxygens_on_Hf": 0.71}}, "Si_O_Si_bridges": 45, "oxygens_on_one_Si": 6, "O_O_bonds": 0}, "structure_from_the_learned_potentials": {"cell_angstrom": [10.5, 10.5, 28.0], "elements": "O O O Si O O Si O O Si Si Si O O Si Si O Si O Si O Si Si Si O O Si O Si O O O Si Si O O Si O O Si O O Si O O O O O O O O O O Si O Si Si O O Si O O O O O O O O Si O O O O O O O Hf Hf Hf Hf Hf Hf O Hf O Hf O O O O Hf O Hf O O O Hf O O Hf O O O O O O Hf Hf O O O O Hf Hf O O O O O O O O O O Hf O O O O O Hf Hf Hf Hf O Hf O Hf O O O O O Hf O Ge Mg O O Mg O O Mg O Mg Mg O O Mg O O Ge", "tags": "100100001000001110111101111100100010100001000010111100110001100001110101211222212111111212221122221122111111212121212111212221212211222212121221111111111111111111", "positions_angstrom": [[8.391, 2.059, 13.898], [1.394, 6.51, 7.272], [8.62, 4.161, 5.015], [0.379, 7.991, 10.928], [8.257, 10.079, 8.554], [5.277, 7.773, 5.486], [3.845, 8.242, 6.054], [9.301, 0.424, 6.453], [5.111, 8.377, 9.943], [4.896, 7.31, 8.765], [1.675, 0.043, 8.64], [8.517, 4.153, 8.143], [9.757, 8.275, 7.186], [2.667, 0.768, 7.603], [8.58, 9.933, 10.141], [7.082, 2.077, 10.868], [5.808, 1.645, 11.848], [6.628, 7.547, 6.34], [4.189, 5.978, 9.254], [4.674, 8.386, 11.501], [4.231, 1.734, 9.811], [7.42, 7.918, 12.051], [4.367, 3.67, 6.057], [9.655, 7.434, 13.611], [10.058, 9.452, 10.617], [0.388, 8.053, 14.437], [7.24, 4.951, 10.903], [10.136, 7.065, 12.091], [2.022, 5.938, 5.889], [6.277, 7.185, 7.907], [7.648, 8.742, 10.696], [3.202, 4.806, 5.923], [3.911, 0.792, 6.593], [8.727, 9.536, 7.104], [6.558, 2.522, 9.394], [3.847, 7.892, 7.658], [1.589, 0.9, 11.639], [3.892, 2.138, 5.635], [4.679, 3.568, 7.647], [0.535, 7.675, 7.992], [0.061, 2.708, 6.183], [5.636, 4.82, 10.91], [7.195, 4.681, 5.685], [7.486, 8.92, 6.272], [1.434, 8.998, 8.236], [0.747, 5.16, 5.173], [8.372, 8.398, 13.271], [3.81, 9.864, 5.812], [0.181, 7.184, 9.51], [8.153, 0.874, 10.82], [5.94, 8.351, 12.552], [3.042, 1.67, 12.095], [7.202, 4.192, 7.223], [10.064, 4.243, 5.834], [7.554, 6.316, 11.717], [4.118, 5.487, 10.801], [5.148, 2.332, 8.575], [7.341, 6.294, 5.624], [0.371, 0.977, 8.439], [4.342, 1.081, 11.297], [2.008, 0.243, 10.217], [2.702, 7.331, 5.3], [9.688, 4.899, 7.286], [8.979, 2.593, 8.259], [5.714, 4.137, 5.207], [2.954, 4.495, 11.056], [3.31, 4.533, 13.909], [8.141, 4.884, 9.552], [9.943, 1.676, 7.308], [1.807, 8.317, 11.512], [5.21, 1.019, 7.588], [0.532, 2.106, 11.702], [10.016, 0.837, 22.985], [1.036, 6.777, 17.959], [4.91, 9.192, 17.145], [1.266, 3.23, 20.97], [3.019, 4.648, 21.451], [1.266, 1.985, 22.557], [8.272, 7.23, 22.56], [8.412, 2.877, 19.025], [6.518, 4.649, 21.45], [0.078, 0.298, 17.452], [1.822, 1.421, 17.838], [1.286, 3.1, 18.756], [0.86, 3.295, 14.021], [5.082, 9.19, 15.133], [7.463, 2.166, 17.479], [8.278, 8.479, 20.978], [10.081, 1.875, 18.749], [1.268, 5.758, 21.17], [10.019, 9.894, 21.463], [1.27, 8.479, 20.977], [2.667, 5.677, 17.758], [6.679, 10.298, 14.892], [10.022, 8.526, 22.94], [3.018, 8.528, 22.933], [8.268, 1.983, 22.555], [3.016, 3.28, 22.926], [7.547, 5.226, 16.706], [5.712, 3.379, 17.139], [10.017, 3.279, 22.931], [4.767, 0.509, 21.167], [6.786, 4.19, 19.046], [8.544, 10.259, 17.209], [2.799, 4.346, 19.305], [6.254, 5.074, 14.116], [7.957, 5.952, 18.544], [5.003, 8.295, 18.941], [4.77, 5.762, 21.162], [4.531, 1.926, 17.627], [6.515, 3.279, 22.921], [9.626, 4.505, 19.144], [3.016, 9.896, 21.46], [7.783, 1.15, 15.683], [3.023, 6.085, 22.979], [1.403, 4.074, 17.09], [8.27, 0.506, 21.171], [3.617, 0.017, 15.407], [9.954, 9.743, 19.272], [6.718, 9.677, 19.297], [3.017, 0.839, 22.982], [6.356, 6.867, 19.067], [1.265, 0.507, 21.172], [4.765, 3.236, 20.967], [6.517, 9.897, 21.459], [8.947, 6.255, 14.531], [6.519, 6.086, 22.978], [3.715, 7.969, 14.174], [8.273, 3.23, 20.969], [8.27, 5.759, 21.167], [10.348, 1.722, 13.683], [3.452, 0.268, 17.375], [4.766, 1.985, 22.551], [4.771, 7.232, 22.557], [10.018, 6.084, 22.983], [10.019, 4.645, 21.455], [2.415, 6.25, 15.743], [1.269, 7.231, 22.562], [6.053, 7.281, 15.4], [6.52, 8.528, 22.931], [3.452, 7.13, 18.836], [4.769, 8.484, 20.975], [6.515, 0.839, 22.98], [4.235, 6.0, 14.75], [1.461, 9.401, 17.148], [8.321, 9.236, 18.68], [1.802, 4.392, 15.226], [10.038, 1.024, 15.62], [4.102, 6.861, 11.739], [2.001, 8.78, 13.398], [3.268, 9.75, 19.249], [7.608, 3.465, 11.638], [1.054, 7.656, 16.229], [4.221, 9.974, 11.671], [6.759, 3.213, 13.612], [2.255, 3.567, 12.522], [6.257, 2.602, 15.39], [4.492, 4.971, 16.63], [1.7, 8.319, 18.987], [8.72, 7.676, 18.023], [1.139, 0.094, 13.0], [7.29, 6.046, 15.159]]}, "structure_after_r2SCAN": {"cell_angstrom": [10.5, 10.5, 28.0], "elements": "O O O Si O O Si O O Si Si Si O O Si Si O Si O Si O Si Si Si O O Si O Si O O O Si Si O O Si O O Si O O Si O O O O O O O O O O Si O Si Si O O Si O O O O O O O O Si O O O O O O O Hf Hf Hf Hf Hf Hf O Hf O Hf O O O O Hf O Hf O O O Hf O O Hf O O O O O O Hf Hf O O O O Hf Hf O O O O O O O O O O Hf O O O O O Hf Hf Hf Hf O Hf O Hf O O O O O Hf O Ge Mg O O Mg O O Mg O Mg Mg O O Mg O O Ge", "tags": "100100001000001110111101111100100010100001000010111100110001100001110101211222212111111212221122221122111111212121212111212221212211222212121221111111111111111111", "positions_angstrom": [[8.365, 1.98, 13.758], [1.394, 6.51, 7.272], [8.62, 4.161, 5.015], [0.374, 7.943, 10.907], [8.257, 10.079, 8.554], [5.277, 7.773, 5.486], [3.845, 8.242, 6.054], [9.301, 0.424, 6.453], [5.058, 8.353, 9.967], [4.896, 7.31, 8.765], [1.675, 0.043, 8.64], [8.517, 4.153, 8.143], [9.757, 8.275, 7.186], [2.667, 0.768, 7.603], [8.578, 9.911, 10.137], [7.106, 2.054, 10.836], [5.831, 1.622, 11.83], [6.628, 7.547, 6.34], [4.229, 5.947, 9.209], [4.614, 8.333, 11.528], [4.244, 1.721, 9.814], [7.384, 7.906, 12.016], [4.367, 3.67, 6.057], [9.628, 7.356, 13.544], [10.046, 9.402, 10.607], [0.356, 7.973, 14.375], [7.204, 4.923, 10.878], [10.118, 6.989, 12.029], [2.022, 5.938, 5.889], [6.277, 7.185, 7.907], [7.599, 8.754, 10.675], [3.202, 4.806, 5.923], [3.911, 0.792, 6.593], [8.727, 9.536, 7.104], [6.573, 2.488, 9.367], [3.847, 7.892, 7.658], [1.622, 0.879, 11.612], [3.892, 2.138, 5.635], [4.679, 3.568, 7.647], [0.535, 7.675, 7.992], [0.061, 2.708, 6.183], [5.605, 4.723, 10.883], [7.195, 4.681, 5.685], [7.486, 8.92, 6.272], [1.434, 8.998, 8.236], [0.747, 5.16, 5.173], [8.374, 8.355, 13.213], [3.81, 9.864, 5.812], [0.186, 7.147, 9.488], [8.187, 0.863, 10.81], [5.91, 8.325, 12.553], [3.062, 1.649, 12.084], [7.202, 4.192, 7.223], [10.064, 4.243, 5.834], [7.481, 6.312, 11.661], [4.104, 5.423, 10.738], [5.148, 2.332, 8.575], [7.341, 6.294, 5.624], [0.371, 0.977, 8.439], [4.356, 1.05, 11.293], [2.034, 0.198, 10.207], [2.702, 7.331, 5.3], [9.688, 4.899, 7.286], [8.979, 2.593, 8.259], [5.714, 4.137, 5.207], [2.907, 4.457, 10.916], [3.29, 4.452, 13.736], [8.119, 4.89, 9.535], [9.943, 1.676, 7.308], [1.804, 8.26, 11.499], [5.21, 1.019, 7.588], [0.586, 2.102, 11.605], [10.155, 0.661, 22.807], [1.128, 6.632, 17.862], [4.985, 9.094, 16.966], [1.406, 3.054, 20.791], [3.159, 4.471, 21.272], [1.406, 1.809, 22.379], [8.412, 7.053, 22.382], [8.526, 2.726, 18.855], [6.658, 4.472, 21.272], [0.177, 0.184, 17.266], [1.906, 1.321, 17.635], [1.346, 2.99, 18.579], [0.737, 3.369, 13.874], [5.117, 9.112, 14.958], [7.539, 2.068, 17.316], [8.417, 8.303, 20.8], [10.176, 1.705, 18.596], [1.408, 5.582, 20.992], [10.159, 9.717, 21.285], [1.41, 8.303, 20.799], [2.767, 5.544, 17.599], [6.724, 10.206, 14.744], [10.162, 8.35, 22.762], [3.157, 8.352, 22.755], [8.407, 1.806, 22.377], [3.156, 3.104, 22.747], [7.553, 5.076, 16.564], [5.78, 3.284, 17.023], [10.156, 3.102, 22.752], [4.907, 0.333, 20.988], [6.909, 4.068, 18.924], [8.64, 10.13, 17.003], [2.904, 4.194, 19.118], [6.237, 4.958, 13.971], [8.069, 5.817, 18.386], [5.116, 8.171, 18.754], [4.909, 5.586, 20.984], [4.631, 1.816, 17.543], [6.655, 3.103, 22.743], [9.78, 4.324, 18.962], [3.156, 9.72, 21.281], [7.822, 1.049, 15.54], [3.162, 5.909, 22.8], [1.466, 3.963, 16.922], [8.41, 0.33, 20.993], [3.703, -0.024, 15.257], [10.06, 9.582, 19.072], [6.855, 9.517, 19.11], [3.157, 0.663, 22.803], [6.478, 6.747, 18.867], [1.405, 0.331, 20.994], [4.905, 3.059, 20.789], [6.657, 9.72, 21.28], [8.912, 6.157, 14.413], [6.659, 5.909, 22.8], [3.693, 7.924, 14.025], [8.413, 3.054, 20.791], [8.41, 5.582, 20.988], [10.318, 1.735, 13.577], [3.551, 0.181, 17.231], [4.906, 1.809, 22.373], [4.91, 7.056, 22.378], [10.158, 5.907, 22.804], [10.159, 4.469, 21.277], [2.447, 6.173, 15.6], [1.409, 7.054, 22.383], [6.043, 7.166, 15.242], [6.66, 8.351, 22.752], [3.58, 6.998, 18.641], [4.908, 8.308, 20.796], [6.655, 0.663, 22.801], [4.228, 5.918, 14.562], [1.54, 9.273, 16.978], [8.442, 9.085, 18.45], [1.805, 4.333, 15.071], [10.094, 0.989, 15.47], [4.115, 6.767, 11.72], [1.957, 8.766, 13.386], [3.376, 9.62, 19.081], [7.618, 3.448, 11.593], [1.032, 7.515, 16.15], [4.212, 9.948, 11.682], [6.676, 3.085, 13.506], [2.141, 3.55, 12.357], [6.257, 2.477, 15.281], [4.534, 4.849, 16.44], [1.825, 8.193, 18.817], [8.815, 7.525, 17.763], [1.127, 0.079, 12.948], [7.262, 5.913, 15.034]]}, "run_times": ["melt and quench of 2 cells with the learned potential PET-MAD, 64 runs (162 atoms): 1,965 to 5,062 s each on 4 vCPUs (AMD EPYC, Intel Xeon).", "r²SCAN relaxation, 128 runs (162 atoms): 95 to 1,274 s each on 16 vCPUs (AMD EPYC, Intel Xeon).", "HSE06 single point, 3 runs (162 atoms): 422 to 584 s each on 16 vCPUs (AMD EPYC)."]}